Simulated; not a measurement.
{"formula": "Pt2Te3", "space_group": "R-3m", "property": "a calculation that gave no result", "of": {"calculation": "the Boltzmann equation for a metal", "settings": {"spin-orbit": true, "functional": "PBEsol"}}, "method": {"name": "An attempt at harmonic phonons and their coupling to the electrons by linear response in PBEsol, with spin–orbit coupling, and then at the Boltzmann equation", "program": "dft"}, "structure": {"cell": {"a": 4.012, "c": 51.653}, "sites": [["Pt", "6c", 0, 0, 0.0514], ["Pt", "6c", 0, 0, 0.1526], ["Te", "6c", 0, 0, 0.2551], ["Te", "6c", 0, 0, 0.3584], ["Te", "6c", 0, 0, 0.4625]], "relaxed_in": "r²SCAN+rVV10", "starting_structure": "a measured one from the Crystallography Open Database"}, "ground_state": {"method": "r²SCAN+rVV10", "program": "dft", "energy_above_hull_meV_per_atom": 0, "magnetic_order": "none"}, "notes_on_the_results": {"notes": ["It was stopped before it finished."]}, "run_times": {"this_calculation": ["PBEsol single point (10 atoms, 49 k-points): 5 s on 4 vCPUs (AMD EPYC).", "PBEsol relaxation (10 atoms, 196 k-points, 7 steps): 17 s on 4 vCPUs (AMD EPYC).", "PBEsol relaxation (10 atoms, 400 k-points, 4 steps): 10 s on 16 vCPUs (AMD EPYC).", "PBEsol+SOC DFPT electron–phonon coupling with its ground state, Boltzmann resistivity and Eliashberg equations, unfinished (10 atoms, 128 k-points, 16-point q-mesh): 20 h on 60 vCPUs (Intel Xeon).", "Together these used 1200 vCPU-hours."]}}